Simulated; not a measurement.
{"material": "amorphous SiO₂/largely crystalline HfO₂ with an oxide layer of 75% Na and 25% Dy", "family": "dipole layers between amorphous silica and largely crystalline hafnia", "design": {"dopant": "Na", "codopant": "Dy", "share": 25}, "added_cations_1e14_per_cm2": {"Dy": 1.81, "Na": 5.44}, "method": "Learned potentials made this structure. NEP89 quenched the two films, and PET-MAD relaxed them, and then, with every mass set to 25 u, melted the middle of the stack at 5000 K, held it at 3200 K for 4.5 ps, cooled it to 1400 K in 9 ps and then to 100 K, and relaxed it. r²SCAN in our DFT code at 500 eV (PAW, Γ point, dipole correction) then relaxed it for up to 12 steps, towards 0.12 eV/Å. Atoms tagged 0 stayed where the potentials put them, and those tagged 2 moved as one body. The undoped stacks' and crystalline oxides' values were calculated beforehand in our DFT code, with the same PAW files. A threshold shift is the vacuum step of a blank, which is the same stack with a layer of HfO₂, less this stack's. The learned potential is poor for open 4f shells, so it melted Y in place of Dy, and only the DFT relaxation tells the two apart. There Dy is trivalent, with its 4f electrons held in the core, so their levels are left out of the gap.", "check_against_measurements": "This method missed its check: for six elements, differences between mean shifts were 0.32 V off, where 0.25 was allowed and predicting no change gives 0.44. That supports a large change's direction, and not its size. The other quantities are unchecked. Measured with Dy alone, in other stacks: about −0.25 V from a 1 nm cap, of which an unknown share reached the interface (Van Elshocht et al., Journal of Vacuum Science and Technology B 27, 209, 2009). No measured shift was compared for Na.", "limits": "There is no silicon channel, gate metal or fixed charge, and the layer was put at the interface by hand. The potentials have no explicit long-range electrostatics. PET-MAD's energies favour large dipoles more than r²SCAN's do, so it probably exaggerates differences between layers. The slab's free faces can set its gap. The melt's height is fixed by an assumed volume for each oxide, which the added thickness mostly repeats.", "note": "This is one small glass. Its step scatters from glass to glass by 0.6 to 1.2 V, depending on the layer, so only the mean of many is a prediction. A state's shares are as our DFT code divides it among the atoms, and another division would give other shares.", "caution": "Some of these results are doubtful; see the notes after them.", "zero_of_the_shifts": "The blank only adds HfO₂ to HfO₂, which should shift nothing, yet its vacuum step lies 0.26 ± 0.05 V from that of the stack with no layer, for an unknown cause. So the zero of these shifts is unsure by about that much, and those from the blank were mostly more negative than the measured ones.", "threshold_shift_of_all_cells_V": {"mean": -1.34, "standard_error": 0.082, "cells": 127, "mean_from_the_stack_with_no_layer": -1.087}, "r2SCAN": {"vacuum_step_hafnia_less_silica_eV": -1.595, "slab_gap_eV": 3.303, "highest_filled_state_shares": {"O": 0.94, "Si": 0.04, "Hf": 0.0, "Na": 0.02, "Dy": 0.0}, "lowest_empty_state_shares": {"O": 0.4, "Si": 0.0, "Hf": 0.6, "Na": 0.0, "Dy": 0.0}, "threshold_shift_V": -0.311, "largest_force_left_eV_per_angstrom": 0.063, "dopants": {"Dy": {"effective_coordination_number": 5.39, "oxygen_bond_angstrom": 2.268, "share_of_its_oxygens_on_Si": 0.92, "share_of_its_oxygens_on_Hf": 0.17}, "Na": {"effective_coordination_number": 3.61, "oxygen_bond_angstrom": 2.327, "share_of_its_oxygens_on_Si": 0.79, "share_of_its_oxygens_on_Hf": 0.32}}, "Si_O_Si_bridges": 41, "oxygens_on_one_Si": 14, "O_O_bonds": 0}, "structure_from_the_learned_potentials": {"cell_angstrom": [10.5, 10.5, 28.0], "elements": "O O O O O Si O Si O O O O Si O Si O Si O Si O O O O Si O Si Si Si O Si O O O Si O Si Si O Si Si O O Si O O Si O Si O O O O O O O Si Si O O O O Si O O O O O O Si O O Si O Hf O O O O Hf Hf O O Hf O O Hf O O Hf O Hf O O O O O Hf O Hf O O O O O O O Hf O O O Hf Hf Hf O O Hf O Hf Hf O O O Hf Hf Hf O O O O O O Hf Hf Hf O O Hf O O O O O O Hf O O Na Dy O Na Na O O Na O Na Na Dy", "tags": "00010111010101100110000000010110111000000010110111001100010111111011110112222121121122112121222212112222122121122112121222111122211211121111121211111111111111", "positions_angstrom": [[1.98, 3.914, 7.798], [7.871, 2.614, 7.916], [5.545, 5.747, 6.42], [5.657, 7.838, 10.456], [4.013, 0.08, 5.84], [1.691, 1.572, 12.104], [3.365, 3.317, 10.244], [2.218, 4.223, 10.988], [9.98, 6.447, 5.038], [1.802, 10.404, 19.053], [4.756, 4.007, 8.188], [8.205, 1.759, 10.236], [0.583, 4.335, 8.528], [6.946, 9.952, 9.574], [5.849, 7.329, 12.041], [0.914, 9.46, 8.778], [7.845, 2.907, 6.301], [1.326, 3.139, 11.843], [2.218, 10.319, 9.43], [8.814, 4.104, 5.78], [8.344, 1.584, 5.466], [6.611, 7.559, 8.097], [1.002, 4.284, 5.384], [5.262, 9.753, 6.456], [1.362, 9.98, 6.264], [8.335, 0.04, 5.988], [10.143, 5.045, 5.879], [10.39, 7.656, 14.745], [5.351, 8.254, 5.833], [0.228, 0.401, 14.632], [0.456, 1.013, 13.068], [2.798, 0.661, 8.092], [2.812, 5.377, 11.906], [8.811, 8.208, 12.175], [3.147, 1.459, 12.902], [9.176, 7.733, 5.677], [5.084, 4.227, 6.618], [10.095, 8.07, 6.974], [2.203, 3.553, 6.21], [0.196, 9.522, 7.329], [6.27, 3.27, 6.05], [4.989, 9.603, 8.043], [6.73, 0.938, 10.225], [9.394, 0.018, 7.243], [9.886, 7.377, 13.214], [4.853, 3.206, 9.596], [2.123, 1.965, 5.905], [4.028, 2.419, 14.009], [0.298, 9.265, 14.725], [5.902, 3.9, 10.6], [6.756, 10.362, 6.327], [8.835, 9.25, 5.059], [4.509, 7.718, 12.84], [6.441, 0.809, 11.801], [10.26, 2.956, 8.7], [2.582, 0.539, 6.492], [6.294, 7.138, 6.55], [3.25, 9.374, 10.153], [7.734, 7.048, 5.869], [9.108, 7.088, 15.604], [8.558, 4.48, 9.814], [6.296, 4.046, 12.159], [5.953, 5.676, 12.382], [5.095, 3.396, 13.104], [1.677, 0.827, 10.662], [10.331, 5.324, 7.481], [5.484, 1.698, 9.453], [1.129, 4.944, 9.945], [8.703, 3.032, 9.245], [7.722, 3.514, 12.61], [3.7, 4.014, 5.802], [5.964, 8.745, 9.097], [0.035, 7.96, 17.453], [1.75, 7.46, 21.434], [5.247, 0.777, 22.962], [10.499, 1.091, 21.135], [5.246, 3.584, 22.9], [1.532, 0.941, 15.408], [8.75, 2.21, 21.429], [5.205, 1.029, 17.006], [1.298, 6.963, 15.3], [1.747, 0.778, 22.957], [3.661, 3.68, 18.803], [6.98, 10.247, 16.88], [5.251, 8.838, 22.908], [5.251, 7.461, 21.438], [1.809, 7.771, 19.257], [0.016, 0.05, 17.311], [3.5, 10.126, 22.533], [5.109, 6.206, 15.552], [0.001, 10.128, 22.531], [0.284, 5.433, 17.882], [3.499, 1.092, 21.142], [8.75, 6.025, 22.959], [5.245, 6.024, 22.961], [7.004, 8.869, 20.956], [1.75, 1.247, 17.401], [10.499, 6.344, 21.139], [8.7, 0.995, 17.188], [5.169, 7.737, 19.263], [1.748, 6.024, 22.955], [3.499, 6.344, 21.139], [1.746, 3.585, 22.894], [6.999, 6.345, 21.146], [5.493, 4.804, 18.472], [3.493, 3.614, 20.944], [10.497, 4.874, 22.524], [6.969, 2.296, 17.195], [10.499, 8.865, 20.953], [3.118, 5.372, 17.849], [10.301, 3.683, 18.746], [3.495, 4.874, 22.525], [5.248, 2.21, 21.432], [8.734, 2.386, 19.283], [3.587, 2.411, 17.317], [7.001, 10.127, 22.537], [5.286, 10.258, 18.788], [1.748, 2.209, 21.426], [6.929, 9.041, 18.714], [1.753, 8.836, 22.903], [8.748, 3.586, 22.898], [10.494, 3.615, 20.941], [1.715, 6.773, 17.36], [5.014, 6.485, 17.461], [0.016, 9.29, 18.903], [8.619, 10.226, 18.862], [6.997, 3.618, 20.946], [7.0, 1.095, 21.148], [8.751, 8.837, 22.911], [8.941, 9.787, 12.416], [3.423, 10.435, 17.09], [6.998, 4.875, 22.53], [6.974, 3.471, 18.822], [3.509, 9.194, 18.808], [8.765, 7.714, 19.306], [8.754, 0.778, 22.959], [8.944, 6.632, 17.591], [1.719, 2.788, 19.142], [5.246, 2.415, 19.34], [6.969, 7.388, 17.406], [10.375, 2.503, 17.214], [3.508, 8.868, 20.952], [7.212, 7.9, 12.723], [8.751, 7.464, 21.439], [8.423, 4.807, 18.336], [9.22, 0.933, 15.038], [8.66, 6.554, 8.924], [8.382, 1.304, 12.719], [3.476, 7.882, 17.193], [9.402, 5.315, 11.692], [2.759, 7.443, 11.002], [8.994, 7.468, 10.81], [4.855, 1.419, 15.009], [4.44, 10.12, 11.958], [3.166, 3.61, 14.626], [6.934, 7.701, 15.027], [2.757, 9.233, 15.267], [3.975, 5.477, 13.816]]}, "structure_after_r2SCAN": {"cell_angstrom": [10.5, 10.5, 28.0], "elements": "O O O O O Si O Si O O O O Si O Si O Si O Si O O O O Si O Si Si Si O Si O O O Si O Si Si O Si Si O O Si O O Si O Si O O O O O O O Si Si O O O O Si O O O O O O Si O O Si O Hf O O O O Hf Hf O O Hf O O Hf O O Hf O Hf O O O O O Hf O Hf O O O O O O O Hf O O O Hf Hf Hf O O Hf O Hf Hf O O O Hf Hf Hf O O O O O O Hf Hf Hf O O Hf O O O O O O Hf O O Na Dy O Na Na O O Na O Na Na Dy", "tags": "00010111010101100110000000010110111000000010110111001100010111111011110112222121121122112121222212112222122121122112121222111122211211121111121211111111111111", "positions_angstrom": [[1.98, 3.914, 7.798], [7.871, 2.614, 7.916], [5.545, 5.747, 6.42], [5.534, 7.91, 10.372], [4.013, 0.08, 5.84], [1.546, 1.779, 11.938], [3.337, 3.422, 10.255], [2.192, 4.393, 10.915], [9.98, 6.447, 5.038], [1.569, 10.916, 18.772], [4.756, 4.007, 8.188], [8.132, 1.848, 10.234], [0.583, 4.335, 8.528], [6.922, 10.016, 9.575], [5.771, 7.494, 11.949], [0.914, 9.46, 8.778], [7.845, 2.907, 6.301], [1.234, 3.358, 11.738], [2.144, 10.418, 9.43], [8.814, 4.104, 5.78], [8.344, 1.584, 5.466], [6.611, 7.559, 8.097], [1.002, 4.284, 5.384], [5.262, 9.753, 6.456], [1.362, 9.98, 6.264], [8.335, 0.04, 5.988], [10.143, 5.045, 5.879], [10.241, 8.006, 14.446], [5.351, 8.254, 5.833], [0.064, 0.73, 14.436], [0.274, 1.27, 12.863], [2.798, 0.661, 8.092], [2.787, 5.584, 11.77], [8.69, 8.454, 11.913], [2.995, 1.642, 12.745], [9.176, 7.733, 5.677], [5.084, 4.227, 6.618], [10.095, 8.07, 6.974], [2.203, 3.553, 6.21], [0.196, 9.522, 7.329], [6.27, 3.27, 6.05], [4.989, 9.603, 8.043], [6.664, 0.998, 10.209], [9.394, 0.018, 7.243], [9.833, 7.67, 12.91], [4.816, 3.26, 9.602], [2.123, 1.965, 5.905], [3.831, 2.661, 13.819], [0.161, 9.606, 14.496], [5.885, 4.006, 10.54], [6.756, 10.362, 6.327], [8.835, 9.25, 5.059], [4.461, 7.914, 12.775], [6.335, 0.938, 11.779], [10.26, 2.956, 8.7], [2.582, 0.539, 6.492], [6.294, 7.138, 6.55], [3.164, 9.566, 10.257], [7.734, 7.048, 5.869], [8.915, 7.495, 15.273], [8.592, 4.534, 9.776], [6.213, 4.231, 12.098], [5.88, 5.856, 12.288], [4.96, 3.616, 12.986], [1.513, 1.023, 10.512], [10.331, 5.324, 7.481], [5.418, 1.748, 9.447], [1.125, 5.087, 9.858], [8.698, 3.072, 9.228], [7.625, 3.723, 12.598], [3.7, 4.014, 5.802], [5.991, 8.78, 9.065], [-0.176, 8.474, 17.094], [1.516, 8.004, 21.091], [5.014, 1.321, 22.619], [10.266, 1.634, 20.792], [5.013, 4.128, 22.556], [1.356, 1.339, 15.162], [8.517, 2.754, 21.086], [5.0, 1.558, 16.853], [1.116, 7.293, 15.016], [1.514, 1.321, 22.614], [3.43, 4.202, 18.471], [6.759, 10.769, 16.63], [5.017, 9.381, 22.565], [5.017, 8.005, 21.095], [1.586, 8.288, 18.925], [-0.201, 0.575, 17.031], [3.267, 10.67, 22.19], [5.015, 6.516, 15.354], [-0.232, 10.672, 22.188], [0.065, 5.967, 17.615], [3.265, 1.635, 20.798], [8.516, 6.569, 22.616], [5.011, 6.567, 22.618], [6.77, 9.413, 20.613], [1.539, 1.751, 17.134], [10.266, 6.887, 20.796], [8.48, 1.509, 16.915], [4.944, 8.254, 18.95], [1.514, 6.568, 22.612], [3.265, 6.888, 20.796], [1.512, 4.128, 22.551], [6.765, 6.889, 20.803], [5.25, 5.333, 18.251], [3.259, 4.158, 20.601], [10.263, 5.417, 22.181], [6.761, 2.834, 16.863], [10.265, 9.408, 20.61], [2.907, 5.879, 17.517], [10.071, 4.201, 18.399], [3.262, 5.418, 22.182], [5.014, 2.754, 21.089], [8.501, 2.909, 18.945], [3.351, 2.944, 16.995], [6.767, 10.671, 22.194], [5.066, 10.752, 18.531], [1.514, 2.753, 21.083], [6.722, 9.554, 18.393], [1.519, 9.379, 22.56], [8.514, 4.13, 22.555], [10.261, 4.159, 20.598], [1.504, 7.269, 17.04], [4.799, 6.984, 17.192], [-0.206, 9.786, 18.567], [8.406, 10.744, 18.568], [6.764, 4.162, 20.603], [6.766, 1.639, 20.805], [8.517, 9.38, 22.568], [8.827, 10.021, 12.159], [3.204, 10.958, 16.864], [6.764, 5.419, 22.187], [6.755, 4.01, 18.476], [3.275, 9.694, 18.489], [8.556, 8.235, 18.969], [8.52, 1.322, 22.616], [8.732, 7.137, 17.257], [1.486, 3.306, 18.821], [5.026, 2.895, 18.958], [6.758, 7.91, 17.097], [10.154, 3.027, 16.876], [3.274, 9.412, 20.609], [7.14, 8.112, 12.558], [8.517, 8.007, 21.096], [8.201, 5.311, 17.962], [9.046, 1.262, 14.81], [8.689, 6.555, 8.781], [8.27, 1.533, 12.603], [3.271, 8.386, 16.848], [9.285, 5.549, 11.627], [2.701, 7.569, 10.814], [8.789, 7.67, 10.564], [4.645, 1.688, 14.834], [4.372, 10.279, 11.962], [2.95, 3.864, 14.374], [6.709, 8.093, 14.762], [2.704, 9.78, 14.953], [3.901, 5.696, 13.665]]}, "notes_on_the_results": {"known_limit": "Where our DFT code holds a lanthanide's 4f shell in the core, it uses pslibrary's PAW files with an added f projector. That projector was set by agreement with VASP, so a repeat in VASP isn't wholly independent. "}, "run_times": ["melt and quench of 2 cells with the learned potential PET-MAD, 64 runs (158 atoms): 2,603 to 5,170 s each on 4 vCPUs (AMD EPYC, Intel Xeon).", "r²SCAN relaxation in our DFT code, 127 runs (158 atoms): 119 to 779 s each on 16 vCPUs (AMD EPYC, Intel Xeon).", "HSE06 single point in our DFT code, 4 runs (158 atoms): 431 to 1,361 s each on 16 vCPUs (AMD EPYC, Intel Xeon)."]}